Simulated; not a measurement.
{"formula": "FeSb2O3Br2", "space_group": "P-1", "property": "refractive index and optical absorption", "method": {"name": "r²SCAN+U+rVV10 by independent particles, moved to HSE06's gap, without excitons, local fields, phonons or spin–orbit coupling", "program": "dft", "known_error": "We have no test on magnets, and in our tests on 54 other crystals with direct gaps over 1.2 eV, it missed the refractive index measured below the gap by 3% on average."}, "notes": ["In a magnet one shift for all transitions is crude, and those within an ion's own shell, which colour many such crystals, are missing. Local fields would lower the index and the absorption most for light polarised perpendicular to its layers. In our tests on four layered semiconductors, that index less the one within the layers was 0.2 to 0.6 too high, so a large birefringence may be half the real one, and a small one many times too small or of the wrong sign. If p, d or f levels of Sb form a band edge, spin–orbit coupling mixes them, which can brighten a weak or forbidden transition, though not one that parity forbids, and can shrink the spread between polarisations.", "The onsets share the error of HSE06's gap. In our tests on 44 magnetic insulators of 3d metals, HSE06 missed the measured gap, mostly an edge of absorption, by 0.7 eV on average, and was usually too wide.", "The remaining notes are on the crystal's structure and ground state.", "In our tests on oxides, the gap in r²SCAN with a U missed measured ones by 0.5 eV on average, and was about as often too wide as too narrow.", "r²SCAN+U+rVV10 can choose the wrong magnetic order, or give one to a crystal that really has none."], "values": {"refractive_index_at_long_wavelengths": 2.19, "electronic_permittivity": 4.81, "refractive_index_at_589_nm": 2.31, "refractive_index_at_589_nm_by_polarisation": {"at 32° from c": 2.15, "at 22° from b": 2.29, "at 29° from a": 2.46}, "birefringence_at_long_wavelengths": 0.234, "birefringence_at_589_nm": 0.309, "abbe_number": 13, "onset_of_direct_absorption_at_1_per_μm_eV": 3.11, "onset_above_band_gap_eV": 0.24, "onset_of_direct_absorption_at_10_per_μm_eV": 3.8, "direct_absorption_at_589_nm_per_μm": 0, "efficiency_of_an_ideal_solar_cell_0.5_μm_thick_by_direct_absorption_percent": 3.6}, "structure": {"cell": {"a": 5.359, "b": 8.002, "c": 7.822, "alpha": 89.14, "beta": 80.83, "gamma": 83.06}, "sites": [["Fe", "2i", 0.0198, 0.2873, 0.4789], ["Sb", "2i", 0.4016, 0.9761, 0.7002], ["Sb", "2i", 0.4321, 0.5284, 0.7094], ["O", "2i", 0.2721, 0.4644, 0.489], ["O", "2i", 0.2786, 0.7593, 0.6401], ["O", "2i", 0.2883, 0.0821, 0.4829], ["Br", "2i", 0.1545, 0.7784, 0.2046], ["Br", "2i", 0.2507, 0.292, 0.1282]], "relaxed_in": "r²SCAN+U+rVV10 (U = 2.5 eV on Fe)", "starting_structure": "a guess, made by putting other elements into another crystal's structure, and relaxing or resizing it with learned potentials"}, "ground_state": {"method": "r²SCAN+U+rVV10", "program": "dft", "energy_above_hull_meV_per_atom": 0, "magnetic_order": "antiferromagnetic"}, "notes_on_the_results": {"notes": ["Every transition is moved up by 0.40 eV, which makes the least direct gap 2.90 eV, as in HSE06. The band gap in HSE06 is 2.86 eV, and without phonons nothing is absorbed between the two.", "The transition across r²SCAN+U+rVV10's least direct gap is weak: its Kane energy 2|p|²/m is 0.06 eV, as a mean over polarisations. The first transition at that point whose mean Kane energy is 1 eV or more lies 1.24 eV higher.", "Some polarisation reaches 1 per μm at 3.00 eV, and at 3.73 eV all of them do, a spread of 0.73 eV. The first polarisation lies at 10° from b and the last at 33° from c, 75° apart.", "Up to 10 eV, the mean ε₂, smoothed by 0.1 eV, has a peak of 6.3 at 5.5 eV.", "Sunlight (AM1.5G) offers 2.6 mA/cm² above the band gap of 2.86 eV, of which a film 500 nm thick on a mirror, with no reflection at its front, absorbs 1.5. With only the radiative loss of a perfect absorber with that gap, a film's efficiency would be 3.6%."]}, "run_times": {"this_property": ["HSE06 single point with band energies, 2 runs (32 atoms, 12 k-points, bands at 9 k-points, spin-polarised): 85 s to 1.7 min each on 32 vCPUs.", "PBEsol+U single point, 2 runs (32 atoms, 6 k-points, spin-polarised): 12 to 21 s each on 4 vCPUs.", "PBEsol+U search for the lowest filling of the orbitals (32 atoms, 6 k-points, spin-polarised, light settings): 52 s on 4 vCPUs (AMD EPYC).", "r²SCAN+U+rVV10 single point with independent-particle optics (32 atoms, 72 k-points, 301 bands, k·p interpolation between the k-points, spin-polarised): 2.6 min on 16 vCPUs (AMD EPYC).", "r²SCAN+U+rVV10 single point with independent-particle optics (32 atoms, 72 k-points, 1 k-point for the optics, 72 empty bands, spin-polarised): 1.8 min on 16 vCPUs (AMD EPYC).", "Together these used 2.9 vCPU-hours."]}}